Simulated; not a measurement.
{"formula": "Sr2PdAl6", "space_group": "P-3m1", "property": "electric field gradients and quadrupole couplings", "method": {"name": "r²SCAN", "program": "our DFT code", "known_error": "In our tests on 74 crystals, 83 quadrupole couplings of various elements lay typically 10% from the measured ones, and within 25% four times in five, though small ones can be far off."}, "notes": ["The gradients are for atoms at rest. Vzz is the tensor's principal value of largest size. A coupling is the size of eQVzz/h, for the isotope's tabulated quadrupole moment Q (Stone, IAEA, INDC(NDS)-0833, 2021).", "The gradient at Pd is what is left of large parts that cancel. In our repeats of gradients over 0.3 × 10²¹ V/m² that passed our other checks, our DFT code's and VASP's sizes differed by over a quarter at 3 of 36 sites of Pd and 12 of 55 of Pt."], "caution": "Some of these results are doubtful; see the notes after them.", "values": {"sites": {"Sr": {"Vzz_1e21_V_per_m2": 2.16, "asymmetry": 0.0, "isotope": "87Sr", "quadrupole_coupling_size_MHz": 15.9, "highest_NQR_line_MHz": 2.66}, "Pd": {"Vzz_1e21_V_per_m2": -2.13, "asymmetry": 0.0, "isotope": "105Pd", "quadrupole_coupling_size_MHz": 34.0, "highest_NQR_line_MHz": 10.2}, "Al": {"Vzz_1e21_V_per_m2": -1.88, "asymmetry": 0.52, "Vzz_axis": "at 35° to its shortest bond (to Al)", "isotope": "27Al", "quadrupole_coupling_size_MHz": 6.67, "highest_NQR_line_MHz": 1.91}}}, "structure": {"cell": {"a": 5.916, "c": 6.295}, "sites": [["Sr", "2d", "1/3", "2/3", 0.1262], ["Pd", "1a", 0, 0, 0], ["Al", "6i", 0.1646, 0.8354, 0.667]], "relaxed_in": "r²SCAN", "starting_structure": "a calculated one from the Alexandria database"}, "ground_state": {"method": "r²SCAN", "program": "our DFT code", "energy_above_hull_meV_per_atom": 108, "magnetic_order": "none"}, "notes_on_the_results": {"notes": ["By Löwdin's projections, Al's p orbital along the axis of Vzz holds 0.79 electrons, and the two across it 0.67 each on average. These counts move charge from anions to cations, so they compare only between sites with like neighbours, and to about 0.03 electron. In our tests an imbalance of under 0.2 electron followed the gradient poorly.", "At Sr and Pd, a coarser mesh of k-points may change the gradient by up to a quarter, or by 0.04 × 10²¹ V/m² where it is small."]}, "run_times": {"this_property": ["Our DFT code, r²SCAN single point with electric field gradients, 2 runs (9 atoms): 7 s (1,152 k-points) and 12 s (2,250 k-points) on 16 vCPUs (Intel Xeon).", "Our DFT code, r²SCAN single point (9 atoms, 486 k-points): 21 s on 4 vCPUs (Intel Xeon).", "Together these used 6.5 vCPU-minutes."]}}